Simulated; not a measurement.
{"formula": "AcIO4", "space_group": "P2_1/c", "property": "relaxed structure and formation energy", "method": {"name": "r²SCAN", "program": "our DFT code", "known_error": "On oxides and halides in our tests, it missed measured formation enthalpies by 0.07 eV per atom and volumes by 1% on average."}, "notes": ["The values with spin–orbit coupling rest on a further run, with no atom moved. All the others leave it out. In our tests on six compounds, our DFT code and VASP differed by 0.01 eV per atom on average in the coupling's effect on the formation energy.", "The hull is built from a list of measured and predicted phases of these elements, in the same method. Most of those were relaxed by a learned potential and then loosely by DFT, which in a few left the potential's cell as it was.", "A label such as O1 counts that element's sites, in the structure's order.", "The formation energy is relative to fcc Ac, solid I₂ and O₂ molecules.", "Our list of phases has no other structure of this formula, so none was compared.", "Actinium has no stable isotope, so this crystal is radioactive.", "The gap in r²SCAN is typically 20 to 30% too narrow, by our tests."], "structure": {"cell": {"a": 6.395, "b": 6.886, "c": 10.375, "beta": 124.95}, "sites": [["Ac", "4e", 0.1233, 0.0953, 0.3647], ["I", "4e", 0.4771, 0.5827, 0.6636], ["O", "4e", 0.2226, 0.1582, 0.641], ["O", "4e", 0.2498, 0.0499, 0.8834], ["O", "4e", 0.2562, 0.6624, 0.726], ["O", "4e", 0.421, 0.677, 0.0693]], "relaxed_in": "r²SCAN", "before_relaxation": {"source": "a calculated one from the Alexandria database", "space_group": "P2_1/c", "cell": {"a": 6.447, "b": 6.884, "c": 10.163, "beta": 123.89}, "sites": [["Ac", "4e", 0.1219, 0.098, 0.3638], ["I", "4e", 0.4737, 0.5777, 0.6586], ["O", "4e", 0.2159, 0.1597, 0.6441], ["O", "4e", 0.2473, 0.0381, 0.8964], ["O", "4e", 0.248, 0.6592, 0.7181], ["O", "4e", 0.4319, 0.6763, 0.0678]]}}, "values": {"formation_energy_eV_per_atom": -1.827, "energy_above_hull_meV_per_atom": 29, "cohesive_energy_eV_per_atom": 4.52, "band_gap_eV": 3.12, "gap_is_direct": false, "least_direct_gap_eV": 3.38, "density_g_per_cm3": 7.41, "volume_Å3_per_atom": 15.6, "magnetic_order": "none", "formation_energy_with_spin_orbit_eV_per_atom": -1.813, "band_gap_with_spin_orbit_eV": 3.08, "least_direct_gap_with_spin_orbit_eV": 3.33, "dimensions_of_bonding": 3, "is_polar": false, "nearest_neighbours_Å": {"I–O": 1.85, "Ac–O": 2.51}, "neighbours": {"Ac": "9 O (8 at 2.51 to 2.79 and 1 at 3.22 Å) [1 more O at 3.83 Å]", "I": "4 O at 1.85 to 2.08 Å", "O1": "1 I at 1.90 Å and 3 Ac (1 at 2.59, 1 at 2.79 and 1 at 3.22 Å)", "O2": "1 I at 2.08 Å and 2 Ac at 2.51 and 2.55 Å", "O3": "1 I at 1.94 Å and 2 Ac at 2.63 and 2.71 Å", "O4": "1 I at 1.85 Å and 2 Ac at 2.64 and 2.65 Å"}, "shortest_distances_of_other_pairs_Å": {"Ac–I": 3.52, "Ac–Ac": 3.96}, "lowest_mixture_of_other_formulas": [{"formula": "Ac3I2O10", "space_group": "I4/mmm", "share_of_atoms": 0.735, "formation_energy_eV_per_atom": -2.149, "structure_is_by_analogy": true}, {"formula": "Ac(IO3)3", "space_group": "P2_1/c", "share_of_atoms": 0.255, "formation_energy_eV_per_atom": -1.081, "structure_is_by_analogy": true}, {"formula": "I2", "share_of_atoms": 0.01}], "energy_above_that_mixture_meV_per_atom": 29}, "notes_on_the_results": {"notes": ["DFT reaches this structure both by itself and after a learned potential has taken the relaxation's first steps. No distortion of lower symmetry was looked for, except any that an order of spins or orbitals brings, so the crystal may be unstable against one.", "Through its 9 O, Ac shares faces with 2 Ac and 1 I, edges with 2 Ac and 1 I, and corners with 2 Ac and 4 I. Through its 4 O, I shares a face with 1 Ac, an edge with 1 Ac, and corners with 4 Ac.", "The relaxed crystal is itself among the listed phases, one from Alexandria.", "No moments survive from a start with parallel spins.", "The band gap is indirect, from Γ to the zone-boundary point k = (0.5, 0, 0). The least direct gap lies at a point near k = (0.32, 0, 0.08). Here k is in the reciprocal axes of the conventional cell."]}, "run_times": {"relaxation_and_ground_state": ["The learned potential PET-MAD, first guess at the structure, which DFT may not use (24 atoms): 20 s on 4 vCPUs (AMD EPYC).", "Our DFT code, r²SCAN single point, 3 runs (24 atoms): from 41 s (36 k-points, spin-polarised) to 44 s (30 k-points, spin-polarised) on 16 vCPUs (Intel Xeon), summing to 2.1 min.", "Our DFT code, r²SCAN single point (24 atoms, 3×3×3 k-mesh): 45 s on 4 vCPUs (Intel Xeon).", "Our DFT code, r²SCAN relaxation, 2 runs (24 atoms): 99 s (36 k-points, 10 steps) and 3.4 min (3×3×3 k-mesh, 13 steps) on 16 vCPUs (Intel Xeon).", "Our DFT code, r²SCAN single point with band energies, 3 runs (24 atoms, 36 k-points): from 19 s (bands at 11 k-points) to 45 s (bands at 75 k-points) on 16 vCPUs (Intel Xeon), summing to 94 s.", "Our DFT code, r²SCAN+SOC single point with band energies (24 atoms, 3×3×3 k-mesh, bands at 15 k-points): 3.5 min on 16 vCPUs (Intel Xeon).", "Together these used 3.3 vCPU-hours."]}}